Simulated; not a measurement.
{"formula": "Cd3TeS2", "space_group": "Fdd2", "property": "point defect", "of": {"defect": "interstitial Te"}, "method": {"name": "HSE06 supercell at one k-point, with the atoms held where r²SCAN+rVV10 left them after a search in PBEsol, and corrected for its size", "program": "VASP 6.6.1, with our DFT code for the band gap and the permittivities, and pydefect 0.10.1 for the correction"}, "notes": ["Charges from +2 to −2 were calculated, in a supercell of 72 atoms whose images lie 12.1 Å apart. There, at one mean-value k-point, away from Γ, VASP relaxed 22 defect structures with PBEsol, and then, with r²SCAN+rVV10, the best at each charge that the defect held. A relaxation stops, often at its first step in the second functional, once it is predicted to gain under 4 meV more in the first or 8 meV in the second, and that gain is counted. One that runs out of steps may have up to 50 meV left. The size correction (after Kumagai and Oba) uses a static permittivity of 9.8 to 9.9 by axis.", "Each charge's spin was chosen at a k-point that splits degenerate levels, and in PBEsol unless another came close there, so a higher one may be the true one. Only its likeliest places were calculated, so a lower one may have been missed. Only the nearest neighbours are listed, so longer bonds may be left out.", "The remaining notes are on the crystal's structure and ground state.", "Without spin–orbit coupling, a narrow gap in r²SCAN+rVV10 of a compound of Sb, Te, Hg or Tl can be too wide as well as too narrow."], "caution": "Some of these results are doubtful; see the notes after them.", "values": {"host_band_gap_eV": 1.67, "stable_charges": [2, 1, 0], "transition_levels": [{"charges": "+2/+1", "above_valence_band_eV": 0.42, "below_conduction_band_eV": 1.26}, {"charges": "+1/0", "above_valence_band_eV": 0.5, "below_conduction_band_eV": 1.17}]}, "structure": {"cell": {"a": 8.579, "b": 25.74, "c": 12.114}, "sites": [["Cd", "16b", 0.0005, 0.2406, 0], ["Cd", "16b", 0.0184, 0.4186, 0.5164], ["Cd", "16b", 0.0182, 0.0783, 0.511], ["Te", "16b", 0.0017, 0.3295, 0.1331], ["S", "8a", 0, 0, 0.1355], ["S", "8a", 0, 0, 0.6361], ["S", "16b", 0.0006, 0.164, 0.1334]], "relaxed_in": "r²SCAN+rVV10", "starting_structure": "a calculated one from the Alexandria database"}, "ground_state": {"method": "r²SCAN+rVV10", "program": "our DFT code", "energy_above_hull_meV_per_atom": 23, "magnetic_order": "none"}, "notes_on_the_results": {"notes": ["VASP then ran HSE06 on three of the defect's structures and on the perfect cell, with the atoms held. Those are the states that were stable in r²SCAN or might become so, and the hybrid hasn't tested any other charge. The valence-band top is the perfect cell's highest level, moved by r²SCAN's step from its k-point to the true top, and the gap of 1.7 eV is HSE06's by our DFT code. These values leave out spin–orbit coupling, which narrows the ground state's gap by 0.10 eV.", "As the Fermi level rises through the gap, the defect's charge goes from +2 to +1, then 0. (+2/+1) lies 0.42 eV above the valence-band top and 1.26 eV below the conduction-band bottom. (+1/0) lies 0.50 eV above the valence-band top and 1.17 eV below the conduction-band bottom. No negative state was found to be stable in the gap.", "Counting from the valence-band top, the study from r²SCAN+rVV10's energies, in the same gap, has (+2/+1) at 0.25 eV; (+1/0) at 0.53 eV.", "At a charge of 0, it has 1 S at 2.40 Å and 2 Cd at 2.72 to 2.81 Å, and one S atom has moved 1.4 Å away from it. At a charge of +1, with one unpaired electron and 53% of the atoms' spin on one Te, it has 1 S at 2.36 Å and 1 Cd at 2.84 Å, and one S atom has moved 1.4 Å away from it. At a charge of +2, it has 1 S at 2.37 Å and 1 Te at 2.82 Å, and one S atom has moved 1.4 Å away from it.", "The charge +1 is stable by only 0.04 eV, which is within this method's error, so it may not be stable at all."], "on_the_method": {"known_error": "This sort of defect wasn't checked systematically, but donors' levels deeper than 0.1 eV were 0.3 eV from measured ones on average, and anion vacancies' 0.5 eV."}}, "run_times": {"this_property": ["Our DFT code, r²SCAN single point (24 atoms, 15 k-points): 34 s on 4 vCPUs (AMD EPYC).", "Our DFT code, r²SCAN single point (24 atoms, 75 k-points): 25 s on 16 vCPUs (AMD EPYC).", "Our DFT code, r²SCAN single point with band energies (24 atoms, 15 k-points, bands at 33 k-points): 31 s on 16 vCPUs (AMD EPYC).", "Our DFT code, r²SCAN single point with band energies (24 atoms, 15 k-points, bands at 4 k-points): 37 s on 4 vCPUs (AMD EPYC).", "Our DFT code, HSE06 single point (24 atoms, 32 k-points): 5.4 min on 32 vCPUs (AMD EPYC).", "Our DFT code, r²SCAN single point with band energies (24 atoms, 32 k-points, bands at 4 k-points): 42 s on 4 vCPUs (AMD EPYC).", "Our DFT code, r²SCAN DFPT Γ-point phonons, permittivity and Born charges with their ground state (24 atoms, 48 k-points, further k-points of its own for the field's response): 7.0 min on 16 vCPUs (AMD EPYC).", "pydefect, finite-size charge corrections, 20 runs: 2 to 4 s each on 4 vCPUs, summing to 43 s.", "Its runs, timed or not, include those on the perfect crystal, and the semilocal search for the defect's structures."]}}